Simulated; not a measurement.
{"subject": "Diffusion of one Ti adatom on Ta(110) under 1.5% of biaxial tension", "series": ["Adatoms on Ta(110) under 1.5% of biaxial tension, in which the adatom changes", "Ti adatoms on Ta(110), under strain, in which the biaxial strain changes"], "substrate": "The cell has Ta₆₄ and one adatom, in 11.58 × 11.58 Å at 109°, and is 22.5 Å high. It was cut from the bcc crystal (a = 3.294 Å in r²SCAN+rVV10), with close-packed rows along x, and its lowest 32 atoms are held. The clean slab was relaxed in each semilocal method, also from one random shake, which found nothing lower by over 0.02 eV. No other reconstruction was tried, whatever the real face does.", "method": {"r²SCAN+rVV10": "Plane-wave PAW in the DFT code, with a cutoff of 450 eV (the middle of a smooth one), 3 × 3 k-points centred on Γ, Gaussian smearing of 0.15 eV extrapolated to zero, and a dipole correction. Spin is collinear, with a free moment. Each site and saddle is converged to 0.03 eV/Å on DFT's own forces, and each saddle's DFT curvature along its path is negative or nearly zero, unless a doubt says otherwise. Forces had an SCF tolerance of 1e-6 eV an atom, which is looser than the default. Each energy had the default, and the program's search for lower electronic states.", "PBEsol": "Converged in the same way at its own lattice constant (-0.4%), with a cutoff of 420 eV. Its points began at r²SCAN+rVV10's, and it had no search of its own for other sites or paths.", "RPBE": "Converged in the same way at its own lattice constant (+1.4%), with a cutoff of 420 eV. Its points began at r²SCAN+rVV10's, and it had no search of its own for other sites or paths.", "search": "The learned potential PET-MAD-S v1.6.0 and then PET-OMat-S v1.0.0, corrected to this case's 12 r²SCAN+rVV10 points, proposed the structures. From 6 unlike places it found 1 site and traced 2 paths between sites, and 2 exchanges with one surface atom, of which DFT followed the lowest if it came within about 0.6 eV of the hops. Every energy here is DFT's, but which sites a saddle joins, and the stability of each point in other directions, rest on that corrected potential. An exchange that DFT didn't follow can still end far below the adatom's lowest site.", "left_out": "The energies have no zero-point or thermal part, and no spin–orbit coupling. The cell is neutral, and the surface has no defects but those named."}, "known_errors": ["No measurement on a strained, capped, alloyed or partly covered metal was compared. Against 87 measured barriers on flat faces, mostly of metals, r²SCAN+rVV10's median error is 26% (0.08 eV), more often too high than too low, which misses our mark of 20%. Between cases that share an adatom or a substrate and differ by over 0.1 eV, it has the right order in 169 of 186 pairs, with a mean error of 47% of the mean difference. The measurements have errors too, and those of different laboratories sometimes differ severalfold. On the 67 that all three have, the median errors are 25% in r²SCAN+rVV10, 26% in PBEsol and 19% in RPBE.", "Against 26 measured adsorption energies of metal atoms, nearly all on metals, r²SCAN+rVV10's median error is 26% (0.53 eV; always guessing the measured median gives 15%), and it binds too strongly in 21. That misses our mark of 10%.", "A harder search from other starts, begun on another potential, was made for 24 random cases of this sort. It changed none of 31 barriers by over 0.03 eV, and 2 more had a value in only one of the searches. Rearranged structures are only met by chance, and it met one over 0.1 eV below the usual search's lowest in 1 of those cases. In one its lowest site was 1.6 eV (20%) higher.", "In 15 random cases on flat metals, two more layers with a finer k-mesh and more vacuum changed barriers by a mean of 0.01 eV (2% of their mean size) and at most 0.03 eV, and adsorption energies by a mean of 0.04 eV (1% or less of their mean size) and at most 0.14 eV. In 1 case the larger cell gave no barrier. In one more the two cells' lowest sites were unlike structures, 2.8 eV apart.", "In 11 random cases on flat metals, a wider cell changed barriers by a mean of 0.01 eV (3% of their mean size) and at most 0.07 eV, and adsorption energies by a mean of 0.04 eV (1% of their mean size) and at most 0.11 eV. In one more the two cells' lowest sites were unlike structures, 1.1 eV apart."], "meanings": "An adsorption energy is from the clean slab and the free atom, and is negative where the atom binds. A barrier for hopping is the highest saddle on the lowest route that was found from the adatom's lowest site to a copy of it, less that site's energy. A structure counts as rearranged, and not as a site, if an atom of the slab has left its place, or if the adatom lies over 2 Å below where it would touch the slab from above (by covalent radii).", "energies_eV": {"barrier for hopping, in the easiest direction": {"r²SCAN+rVV10": 0.233, "PBEsol": 0.337, "RPBE": 0.287}, "adsorption energy": {"r²SCAN+rVV10": -4.626, "PBEsol": -5.397, "RPBE": -4.444}}, "agreement_between_methods": ["The barrier for hopping spans 0.104 eV among these 3 methods, or 36% of their mean size.", "The adsorption energy spans 0.953 eV among these 3 methods, or 20% of their mean size.", "They agree on the sign of each energy that more than one of them gives."], "rates_per_second": {"about": "At 25, 100, 250 and 400 °C, for crossing one copy of that saddle from the site that its barrier counts from, by transition-state theory with no tunnelling or recrossing. Every method takes r²SCAN+rVV10's prefactors, which treat the adatom alone, on a held slab, as a quantum harmonic oscillator. The prefactors haven't been checked against measurements, and an error of 0.1 eV in a barrier changes a rate 49-fold at 25 °C and 5.6-fold at 400 °C.", "hopping, in the easiest direction": {"prefactor": "2.2e12, 2.2e12, 2.2e12, 2.1e12 (from vibrations of 1.8, 3.7 and 5.9 THz at the site, and 3.1 and 6.1 THz across the saddle)", "r²SCAN+rVV10": "2.5e8, 1.5e9, 1.2e10, 3.9e10", "PBEsol": "4.3e6, 6.1e7, 1.2e9, 6.4e9", "RPBE": "3.0e7, 2.9e8, 3.7e9, 1.5e10", "fastest_over_slowest": "57, 25, 10, 6"}}, "routes_in_r²SCAN+rVV10": {"barrier for hopping, in the easiest direction": "Routes of this height span the whole plane. On the corrected potential one of them has 1 move, of 2.9 Å, and advances by (-1.0, 2.7) Å."}, "sites_and_saddles_in_r²SCAN+rVV10": {"lowest site": {"place": "a long bridge (the lattice's own site)", "nearest_neighbours_A": "1 Ta at 2.63, 1 Ta at 2.64, 2 Ta at 3.01", "height_over_the_clean_slab's_outermost_atom_A": 1.95, "most_displaced_atom_of_the_slab": "Ta, by 0.07 Å", "adatom's_Bader_charge_e": 0.52, "adatom's_Hirshfeld_moment_muB": 1.6, "cell's_moment_muB": 1.96, "change_in_the_work_function_eV": -0.6, "atoms_around_the_adatom_A": "Ti 0.00 0.00 0.00; Ta 0.99 1.41 -1.99; Ta -1.00 -1.41 -1.99; Ta -1.92 1.35 -1.89; Ta 1.91 -1.36 -1.89; Ta 0.00 0.00 -4.17"}, "saddle of the hop": {"energy_over_the_lowest_site_eV": 0.233, "place": "a short bridge", "nearest_neighbours_A": "2 Ta at 2.61", "height_over_the_clean_slab's_outermost_atom_A": 2.06, "most_displaced_atom_of_the_slab": "Ta, by 0.14 Å", "adatom's_Bader_charge_e": 0.53, "adatom's_Hirshfeld_moment_muB": 1.72, "cell's_moment_muB": 1.64, "change_in_the_work_function_eV": -0.66, "adatom's_rough_share_of_the_motion_along_the_path": 0.95, "atoms_around_the_adatom_A": "Ti 0.00 0.00 0.00; Ta 1.51 -0.03 -2.12; Ta -1.51 0.03 -2.12; Ta -0.44 -2.62 -1.98; Ta 0.44 2.63 -1.98; Ta 2.42 -2.77 -2.02; Ta -2.43 2.77 -2.02"}}, "clean_surface": {"work_function_eV": {"r²SCAN+rVV10": 4.93, "PBEsol": 4.83, "RPBE": 4.6}, "top_layer's_d_band_centre_from_the_Fermi_level_eV": {"r²SCAN+rVV10": {"Ta": 1.22}}}, "free_atom": {"moment_muB": {"r²SCAN+rVV10": 4.0, "PBEsol": 4.0, "RPBE": 3.7}, "note": "Each is that method's lowest state, while the real atom has 2 unpaired electrons (by ASE's table)."}, "notes_on_the_results": {"doubts": ["The methods give the adatom unlike spins at its lowest site, with 1.6 μB in r²SCAN+rVV10, 0.0 μB in PBEsol and 1.0 μB in RPBE."]}, "run_times": ["r²SCAN+rVV10 relaxation of a bulk metal in the DFT code (1 atoms): 12 s on 8 vCPUs (AMD EPYC).", "r²SCAN+rVV10 relaxation of a clean slab (64 atoms): 975 s on 16 vCPUs (AMD EPYC).", "search for sites and paths on the learned potential PET-MAD-S v1.6.0 (65 atoms): 142 s on 8 vCPUs (AMD EPYC).", "r²SCAN+rVV10 single points that steer the search in the DFT code, 3 runs (65 atoms): 33 to 39 s each on one H100.", "search for sites and paths on the learned potential PET-OMat-S v1.0.0, corrected to the DFT points so far, 2 runs (65 atoms): 116 to 268 s each on 8 vCPUs (AMD EPYC).", "r²SCAN+rVV10 points that settle a minimum, and its search for lower states, in the DFT code (65 atoms): 64 s on one H100.", "r²SCAN+rVV10 points that settle a saddle, and its search for lower states, in the DFT code (65 atoms): 92 s on one H100.", "r²SCAN+rVV10 single point of a clean slab, with the search for lower states, in the DFT code (64 atoms): 999 s on 16 vCPUs (AMD EPYC).", "r²SCAN+rVV10 states of a free atom in the DFT code (1 atoms): 146 s on 8 vCPUs (AMD EPYC).", "r²SCAN+rVV10 single points for the adatom's vibrations in the DFT code, 2 runs (65 atoms): 56 to 61 s each on one H100.", "PBEsol relaxation of a bulk metal in the DFT code (1 atoms): 8 s on 8 vCPUs (AMD EPYC).", "PBEsol relaxation of a clean slab, 2 runs (64 atoms): 60 to 482 s each on 16 vCPUs (AMD EPYC, AMD EPYC 9755).", "PBEsol single point of a clean slab, with the search for lower states, in the DFT code (64 atoms): 620 s on 16 vCPUs (Intel Xeon).", "PBEsol states of a free atom in the DFT code (1 atoms): 24 s on 8 vCPUs (AMD EPYC).", "PBEsol points that settle a minimum, and its search for lower states, in the DFT code (65 atoms): 67 s on one H100.", "PBEsol points that settle a saddle, and its search for lower states, in the DFT code (65 atoms): 64 s on one H100.", "RPBE relaxation of a bulk metal in the DFT code (1 atoms): 9 s on 8 vCPUs (AMD EPYC).", "RPBE relaxation of a clean slab, 2 runs (64 atoms): 84 to 898 s each on 16 vCPUs (Intel Xeon, Intel Xeon 6975P-C).", "RPBE single point of a clean slab, with the search for lower states, in the DFT code (64 atoms): 515 s on 16 vCPUs (AMD EPYC).", "RPBE states of a free atom in the DFT code (1 atoms): 65 s on 8 vCPUs (AMD EPYC).", "RPBE points that settle a minimum, and its search for lower states, in the DFT code (65 atoms): 45 s on one H100.", "RPBE points that settle a saddle, and its search for lower states, in the DFT code (65 atoms): 59 s on one H100."]}